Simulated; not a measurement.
{"formula": "CaBi2S2F4", "space_group": "I4/mmm", "property": "spin–orbit splittings at the band edges", "method": {"name": "r²SCAN with spin–orbit coupling", "program": "dft", "known_error": "In our tests on 11 semiconductors with no atom heavier than tellurium, r²SCAN's split-off energies were typically 5% under the measured ones (in Carrier and Wei, arXiv:cond-mat/0403409), while its gaps are usually too narrow, and its spin splittings have had only one test against measurement (Sakano et al., arXiv:1205.3005)."}, "notes": ["The bands, and so the gap, were made self-consistent with spin–orbit coupling, with no atom moved.", "The crystal has an inversion, which with time reversal keeps every level twofold, so no band's spins are split.", "Coordinates of k are in the reciprocal axes of the conventional cell.", "The remaining notes are on the crystal's structure and ground state.", "Without spin–orbit coupling, the gap in r²SCAN of a compound of Pb, Bi or Po can be far wider than the real one, as it is in PbTe and Bi₂Te₃.", "With spin–orbit coupling a gap in r²SCAN is usually too narrow, so it needn't be nearer the real one than the gap without."], "structure": {"cell": {"a": 3.906, "c": 19.394}, "sites": [["Ca", "2a", 0, 0, 0], ["Bi", "4e", 0, 0, 0.3451], ["S", "4e", 0, 0, 0.1995], ["F", "8g", 0, 0.5, 0.0689]], "relaxed_in": "r²SCAN", "starting_structure": "a calculated one, made by putting other elements into a structure from the Materials Project or the Crystallography Open Database and relaxing it with the learned potential PET-OMat"}, "values": {"r²SCAN_gap_without_the_coupling_eV": 2.37, "r²SCAN_gap_with_the_coupling_eV": 1.62, "valence_top_at": "near k = (0.35, 0, 1)", "conduction_bottom_at": "near k = (0.4, 0, 0)", "valence_spin_splitting_meV": 0, "valence_spin_splitting_coefficient_α_eV_Å": 0, "conduction_spin_splitting_meV": 0, "conduction_spin_splitting_coefficient_α_eV_Å": 0}, "ground_state": {"method": "r²SCAN", "program": "dft", "energy_above_hull_meV_per_atom": 22, "magnetic_order": "none"}, "notes_on_the_results": {"notes": ["Without the coupling, neither edge is a threefold level that lies clear of the other bands, so no split-off energy is given."]}, "run_times": {"this_property": ["r²SCAN+SOC single point with band energies (9 atoms, 64 k-points, with a search for the band edges over many further k-points): 10 s on 16 vCPUs (AMD EPYC)."]}}